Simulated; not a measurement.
{"material": "amorphous SiO₂/largely crystalline HfO₂ with an oxide layer of 75% Nb and 25% Zr", "family": "dipole layers between amorphous silica and largely crystalline hafnia", "design": {"dopant": "Nb", "codopant": "Zr", "share": 25}, "added_cations_1e14_per_cm2": {"Nb": 5.44, "Zr": 1.81}, "method": "Learned potentials made this structure. NEP89 quenched the two films, and PET-MAD relaxed them, and then, with every mass set to 25 u, melted the middle of the stack at 5000 K, held it at 3200 K for 4.5 ps, cooled it to 1400 K in 9 ps and then to 100 K, and relaxed it. r²SCAN at 500 eV (PAW, Γ point, dipole correction) then relaxed it for up to 12 steps, towards 0.12 eV/Å. Atoms tagged 0 stayed where the potentials put them, and those tagged 2 moved as one body. The undoped stacks' and crystalline oxides' values were calculated beforehand in the DFT code, with the same PAW files. A threshold shift is the vacuum step of a blank, which is the same stack with a layer of HfO₂, less this stack's.", "check_against_measurements": "This method missed its check: for six elements, differences between mean shifts were 0.32 V off, where 0.25 was allowed and predicting no change gives 0.44. That supports a large change's direction, and not its size. The other quantities are unchecked. No measured shift was compared for Nb. No measured shift was compared for Zr.", "limits": "There is no silicon channel, gate metal or fixed charge, and the layer was put at the interface by hand. The potentials have no explicit long-range electrostatics. PET-MAD's energies favour large dipoles more than r²SCAN's do, so it probably exaggerates differences between layers. The slab's free faces can set its gap. The melt's height is fixed by an assumed volume for each oxide, which the added thickness mostly repeats.", "note": "This is one small glass. Its step scatters from glass to glass by 0.6 to 1.2 V, depending on the layer, so only the mean of many is a prediction. A state's shares are as the DFT code divides it among the atoms, and another division would give other shares.", "zero_of_the_shifts": "The blank only adds HfO₂ to HfO₂, which should shift nothing, yet its vacuum step lies 0.26 ± 0.05 V from that of the stack with no layer, for an unknown cause. So the zero of these shifts is unsure by about that much, and those from the blank were mostly more negative than the measured ones. This layer's mean shift is negative from the blank and positive from the stack with no layer, so the calculation doesn't show which way it moves a threshold.", "threshold_shift_of_all_cells_V": {"mean": -0.156, "standard_error": 0.06, "cells": 126, "mean_from_the_stack_with_no_layer": 0.112}, "r2SCAN": {"vacuum_step_hafnia_less_silica_eV": -1.16, "slab_gap_eV": 3.221, "highest_filled_state_shares": {"Si": 0.0, "O": 0.96, "Hf": 0.04, "Zr": 0.0, "Nb": 0.0}, "lowest_empty_state_shares": {"Si": 0.0, "O": 0.33, "Hf": 0.04, "Zr": 0.01, "Nb": 0.62}, "threshold_shift_V": -0.236, "largest_force_left_eV_per_angstrom": 0.113, "dopants": {"Nb": {"effective_coordination_number": 5.08, "oxygen_bond_angstrom": 1.951, "share_of_its_oxygens_on_Si": 0.0, "share_of_its_oxygens_on_Hf": 0.9}, "Zr": {"effective_coordination_number": 5.74, "oxygen_bond_angstrom": 2.088, "share_of_its_oxygens_on_Si": 0.0, "share_of_its_oxygens_on_Hf": 0.9}}, "Si_O_Si_bridges": 47, "oxygens_on_one_Si": 2, "O_O_bonds": 0}, "structure_from_the_learned_potentials": {"cell_angstrom": [10.5, 10.5, 30.0], "elements": "Si O O Si O O O O O O O O O O Si O O O O Si O Si O Si O O O Si O O Si O Si Si O O O O O Si O O Si Si Si Si Si O O O O O O Si Si O O O Si Si Si Si O O O O O O Si Si O O O O Hf O O Hf Hf O O Hf O O O O O Hf Hf O O Hf Hf O O Hf O O O O O Hf O O O Hf Hf Hf O O Hf O O O Hf O O O O O O O O Hf O Hf Hf Hf Hf O O O O O O O O Hf Hf Hf Hf O O O O O O O O O Zr Zr O O Nb O O Nb Nb O O O Nb O Nb O O O O O Nb", "tags": "100111110011010010000000101011011001100100010100000110010011110011111001221221222221111112221121211121212221121212221122112211212111221212221111111111111111111111111111111", "positions_angstrom": [[5.586, 5.235, 10.075], [6.033, 1.217, 6.48], [3.886, 8.082, 8.796], [4.445, 4.084, 12.511], [1.242, 1.231, 12.054], [0.532, 6.435, 12.024], [10.34, 0.301, 9.976], [5.244, 6.655, 10.814], [4.447, 2.524, 8.206], [1.002, 2.716, 5.443], [3.154, 3.0, 12.678], [7.628, 2.18, 11.401], [8.086, 0.843, 8.165], [1.391, 7.83, 9.865], [3.244, 1.565, 8.736], [6.092, 9.52, 8.012], [1.206, 3.85, 11.434], [9.304, 9.105, 8.214], [6.905, 5.936, 6.208], [1.547, 9.244, 6.047], [5.449, 5.414, 8.459], [9.769, 4.477, 8.675], [0.288, 3.91, 7.575], [2.596, 6.413, 6.17], [6.666, 10.454, 12.553], [10.462, 9.365, 5.767], [7.926, 10.151, 10.381], [6.982, 0.121, 7.182], [4.272, 5.639, 13.003], [7.057, 4.693, 10.463], [2.14, 1.703, 6.058], [9.209, 4.372, 11.862], [4.384, 7.037, 12.158], [4.805, 9.402, 8.983], [7.857, 9.764, 6.114], [9.002, 3.289, 9.466], [2.885, 7.57, 11.919], [8.753, 5.523, 7.985], [1.642, 5.239, 5.572], [2.066, 2.507, 11.545], [5.622, 3.816, 6.307], [9.032, 7.354, 6.151], [8.516, 5.862, 6.421], [7.866, 0.587, 11.719], [4.952, 2.414, 6.656], [0.169, 0.118, 11.597], [9.152, 8.893, 6.579], [4.192, 6.049, 6.15], [2.104, 0.169, 5.506], [2.278, 7.878, 5.465], [9.487, 4.816, 5.56], [2.785, 2.054, 10.182], [0.698, 9.13, 11.975], [5.515, 5.344, 6.823], [2.284, 7.912, 8.547], [5.145, 9.568, 10.558], [2.138, 6.531, 7.725], [2.01, 1.713, 7.694], [8.971, 10.376, 9.167], [1.353, 7.738, 11.473], [0.112, 5.024, 11.34], [8.178, 3.596, 10.848], [3.814, 0.082, 8.574], [1.738, 9.137, 7.65], [0.029, 5.374, 9.77], [9.312, 0.425, 12.428], [4.628, 4.165, 10.88], [4.12, 0.399, 12.668], [5.214, 9.838, 12.163], [0.465, 4.179, 5.985], [3.65, 2.209, 5.708], [5.076, 8.337, 12.894], [7.344, 10.117, 24.491], [2.096, 3.106, 24.508], [7.687, 8.309, 20.507], [2.096, 10.111, 24.496], [4.539, 6.603, 24.557], [2.268, 8.298, 20.469], [5.968, 3.106, 23.017], [9.783, 3.11, 24.554], [7.343, 3.113, 24.484], [0.723, 10.111, 23.024], [9.785, 6.613, 24.548], [6.422, 5.279, 18.704], [7.625, 2.858, 17.154], [8.923, 9.82, 20.544], [1.04, 8.483, 18.807], [4.005, 9.486, 15.762], [7.522, 4.878, 20.375], [2.096, 6.613, 24.507], [4.539, 3.101, 24.552], [0.725, 3.112, 23.033], [2.635, 4.49, 20.422], [6.209, 3.292, 20.893], [10.108, 4.861, 22.739], [7.123, 4.874, 16.775], [2.132, 8.359, 22.544], [4.405, 7.332, 17.628], [6.128, 10.081, 20.852], [1.001, 4.856, 19.162], [7.38, 8.36, 22.539], [9.936, 10.114, 18.922], [10.107, 8.362, 22.733], [0.829, 6.827, 20.797], [2.135, 4.863, 22.551], [8.638, 8.361, 24.121], [3.388, 1.354, 24.13], [1.492, 1.622, 16.45], [1.036, 3.141, 20.866], [7.382, 4.869, 22.535], [2.108, 1.364, 20.318], [4.539, 10.103, 24.555], [8.782, 6.554, 20.57], [9.785, 10.111, 24.547], [8.635, 1.361, 24.118], [7.379, 1.362, 22.533], [9.669, 8.528, 15.844], [6.169, 6.543, 20.897], [10.107, 1.364, 22.734], [4.852, 1.354, 22.733], [1.225, 10.066, 20.873], [7.988, 1.359, 15.1], [4.857, 4.857, 22.742], [3.388, 8.353, 24.13], [4.185, 8.329, 19.951], [4.26, 1.717, 14.22], [8.635, 4.861, 24.122], [6.701, 1.031, 16.616], [5.969, 10.107, 23.022], [4.975, 2.178, 16.385], [3.533, 9.992, 17.514], [5.204, 4.737, 16.345], [2.132, 1.366, 22.545], [4.856, 8.355, 22.739], [8.488, 4.378, 15.234], [7.345, 6.612, 24.501], [10.326, 2.844, 17.298], [0.726, 6.612, 23.03], [5.974, 6.607, 23.027], [3.391, 4.854, 24.135], [5.402, 1.511, 20.469], [2.556, 2.35, 18.146], [3.33, 6.334, 20.523], [8.844, 3.262, 20.354], [0.482, 6.628, 17.301], [0.253, 2.127, 14.959], [2.721, 3.299, 15.66], [9.066, 5.031, 18.593], [3.824, 4.754, 18.696], [5.907, 1.085, 18.615], [5.083, 9.625, 18.738], [7.846, 8.437, 16.985], [0.24, 1.418, 19.31], [7.397, 6.737, 16.25], [10.306, 6.531, 19.129], [5.412, 3.265, 13.49], [0.724, 10.342, 17.098], [10.236, 3.34, 19.197], [9.109, 2.723, 15.668], [2.289, 8.34, 15.493], [8.38, 10.484, 17.654], [5.416, 0.286, 14.935], [3.896, 3.563, 17.043], [3.638, 2.774, 20.681], [0.816, 8.388, 16.619], [6.04, 9.472, 16.776], [6.571, 8.124, 18.84], [3.747, 0.31, 20.048], [9.097, 8.069, 18.584], [2.817, 0.612, 15.224], [4.85, 6.519, 19.158]]}, "structure_after_r2SCAN": {"cell_angstrom": [10.5, 10.5, 30.0], "elements": "Si O O Si O O O O O O O O O O Si O O O O Si O Si O Si O O O Si O O Si O Si Si O O O O O Si O O Si Si Si Si Si O O O O O O Si Si O O O Si Si Si Si O O O O O O Si Si O O O O Hf O O Hf Hf O O Hf O O O O O Hf Hf O O Hf Hf O O Hf O O O O O Hf O O O Hf Hf Hf O O Hf O O O Hf O O O O O O O O Hf O Hf Hf Hf Hf O O O O O O O O Hf Hf Hf Hf O O O O O O O O O Zr Zr O O Nb O O Nb Nb O O O Nb O Nb O O O O O Nb", "tags": "100111110011010010000000101011011001100100010100000110010011110011111001221221222221111112221121211121212221121212221122112211212111221212221111111111111111111111111111111", "positions_angstrom": [[5.613, 5.2, 10.072], [6.033, 1.217, 6.48], [3.886, 8.082, 8.796], [4.507, 4.007, 12.512], [1.226, 1.275, 12.037], [0.509, 6.456, 12.022], [10.362, 0.3, 9.961], [5.286, 6.617, 10.83], [4.447, 2.524, 8.206], [1.002, 2.716, 5.443], [3.204, 2.954, 12.68], [7.67, 2.136, 11.397], [8.086, 0.843, 8.165], [1.401, 7.818, 9.868], [3.244, 1.565, 8.736], [6.092, 9.52, 8.012], [1.285, 3.908, 11.449], [9.304, 9.105, 8.214], [6.905, 5.936, 6.208], [1.547, 9.244, 6.047], [5.449, 5.414, 8.459], [9.769, 4.477, 8.675], [0.288, 3.91, 7.575], [2.596, 6.413, 6.17], [6.718, 10.366, 12.521], [10.462, 9.365, 5.767], [7.951, 10.121, 10.358], [6.982, 0.121, 7.182], [4.347, 5.566, 13.018], [7.084, 4.652, 10.456], [2.14, 1.703, 6.058], [9.249, 4.326, 11.85], [4.412, 6.963, 12.168], [4.805, 9.402, 8.983], [7.857, 9.764, 6.114], [9.022, 3.267, 9.453], [2.91, 7.468, 11.907], [8.753, 5.523, 7.985], [1.642, 5.239, 5.572], [2.093, 2.528, 11.55], [5.622, 3.816, 6.307], [9.032, 7.354, 6.151], [8.516, 5.862, 6.421], [7.903, 0.539, 11.702], [4.952, 2.414, 6.656], [0.212, 0.114, 11.576], [9.152, 8.893, 6.579], [4.192, 6.049, 6.15], [2.104, 0.169, 5.506], [2.278, 7.878, 5.465], [9.487, 4.816, 5.56], [2.792, 2.054, 10.183], [0.804, 9.151, 11.961], [5.515, 5.344, 6.823], [2.284, 7.912, 8.547], [5.171, 9.503, 10.553], [2.138, 6.531, 7.725], [2.01, 1.713, 7.694], [8.99, 10.381, 9.154], [1.384, 7.722, 11.473], [0.135, 5.028, 11.344], [8.209, 3.558, 10.842], [3.814, 0.082, 8.574], [1.738, 9.137, 7.65], [0.033, 5.363, 9.773], [9.345, 0.358, 12.405], [4.664, 4.125, 10.879], [4.173, 0.353, 12.621], [5.258, 9.778, 12.147], [0.465, 4.179, 5.985], [3.65, 2.209, 5.708], [5.069, 8.289, 12.928], [7.783, 9.719, 24.414], [2.535, 2.708, 24.432], [8.012, 7.978, 20.406], [2.535, 9.713, 24.419], [4.978, 6.205, 24.48], [2.615, 7.888, 20.39], [6.407, 2.708, 22.94], [10.222, 2.712, 24.478], [7.782, 2.716, 24.408], [1.162, 9.714, 22.948], [10.224, 6.215, 24.471], [6.789, 4.912, 18.633], [7.883, 2.488, 17.035], [9.322, 9.413, 20.428], [1.358, 8.062, 18.723], [4.268, 9.195, 15.536], [7.907, 4.496, 20.29], [2.535, 6.215, 24.43], [4.978, 2.703, 24.475], [1.164, 2.715, 22.957], [3.011, 4.099, 20.354], [6.626, 2.889, 20.788], [10.547, 4.463, 22.662], [7.45, 4.518, 16.708], [2.571, 7.961, 22.468], [4.72, 6.912, 17.591], [6.524, 9.673, 20.782], [1.361, 4.471, 19.079], [7.819, 7.963, 22.463], [10.23, 9.742, 18.754], [10.546, 7.964, 22.656], [1.208, 6.407, 20.712], [2.574, 4.466, 22.475], [9.077, 7.964, 24.045], [3.827, 0.956, 24.053], [1.753, 1.245, 16.407], [1.433, 2.745, 20.792], [7.821, 4.471, 22.459], [2.489, 0.967, 20.248], [4.978, 9.706, 24.478], [9.151, 6.204, 20.437], [10.224, 9.714, 24.471], [9.074, 0.963, 24.042], [7.818, 0.964, 22.456], [10.002, 8.116, 15.745], [6.577, 6.178, 20.821], [10.546, 0.966, 22.658], [5.291, 0.956, 22.656], [1.676, 9.665, 20.82], [8.245, 1.007, 14.978], [5.296, 4.46, 22.665], [3.827, 7.955, 24.054], [4.53, 7.976, 19.876], [4.376, 1.588, 14.216], [9.074, 4.463, 24.045], [6.959, 0.669, 16.485], [6.408, 9.709, 22.945], [5.211, 1.836, 16.463], [3.828, 9.552, 17.342], [5.518, 4.373, 16.278], [2.571, 0.968, 22.468], [5.294, 7.957, 22.662], [8.826, 4.024, 15.161], [7.784, 6.214, 24.424], [10.56, 2.388, 17.248], [1.165, 6.214, 22.953], [6.413, 6.21, 22.95], [3.83, 4.456, 24.058], [5.796, 1.106, 20.363], [2.795, 2.043, 18.084], [3.724, 5.944, 20.477], [9.262, 2.911, 20.303], [0.84, 6.212, 17.193], [0.537, 1.763, 14.905], [3.026, 2.928, 15.547], [9.424, 4.633, 18.486], [4.198, 4.368, 18.651], [6.302, 0.622, 18.517], [5.366, 9.224, 18.562], [8.153, 8.064, 16.843], [0.603, 0.996, 19.258], [7.677, 6.362, 16.125], [10.649, 6.16, 19.043], [5.487, 3.158, 13.454], [1.042, 9.936, 17.009], [10.628, 2.942, 19.125], [9.38, 2.346, 15.583], [2.59, 7.969, 15.342], [8.684, 10.104, 17.5], [5.603, 0.134, 14.843], [4.176, 3.264, 16.984], [4.035, 2.389, 20.595], [1.151, 7.967, 16.515], [6.329, 9.092, 16.553], [6.9, 7.77, 18.713], [4.144, -0.037, 19.87], [9.425, 7.687, 18.429], [3.031, 0.28, 15.136], [5.214, 6.151, 19.109]]}, "run_times": ["melt and quench of 2 cells with the learned potential PET-MAD, 64 runs (171 atoms): 4,089 to 6,558 s each on 4 vCPUs (AMD EPYC).", "r²SCAN relaxation, 128 runs (171 atoms): 105 to 1,025 s each on 16 vCPUs (AMD EPYC, Intel Xeon).", "HSE06 single point, 4 runs (171 atoms): 503 to 756 s each on 16 vCPUs (AMD EPYC)."]}